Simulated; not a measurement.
{"formula": "LaB5O9", "space_group": "P2_1/c", "property": "band gap", "method": {"name": "HSE06, without phonons or spin–orbit coupling, but for the values that name the coupling", "program": "dft"}, "notes": ["HSE06's band edges were sought on its k-mesh, at points where the ground state's bands lie at or near their edges, and where its own levels pointed to a narrower gap. So a place that symmetry doesn't fix is usually taken from those bands, and is only rough.", "Coordinates of k are in the reciprocal axes of the conventional cell."], "structure": {"cell": {"a": 6.45, "b": 11.719, "c": 8.182, "beta": 105.12}, "sites": [["La", "4e", 0.2494, 0.1742, 0.3582], ["B", "4e", 0.1457, 0.0351, 0.7447], ["B", "4e", 0.1886, 0.6299, 0.9083], ["B", "4e", 0.2262, 0.7482, 0.1695], ["B", "4e", 0.2889, 0.0539, 0.0446], ["B", "4e", 0.4821, 0.5983, 0.7738], ["O", "4e", 0.0674, 0.5254, 0.8386], ["O", "4e", 0.1115, 0.7222, 0.7823], ["O", "4e", 0.1379, 0.6601, 0.0659], ["O", "4e", 0.2194, 0.5137, 0.4025], ["O", "4e", 0.2402, 0.1663, 0.0466], ["O", "4e", 0.2792, 0.0999, 0.6758], ["O", "4e", 0.4011, 0.0095, 0.1973], ["O", "4e", 0.4127, 0.699, 0.6629], ["O", "4e", 0.4161, 0.6127, 0.9302]], "relaxed_in": "r²SCAN", "starting_structure": "a measured one from the Crystallography Open Database"}, "values": {"band_gap_eV": 7.46, "gap_type": "indirect", "valence_top_at": "near k = (0.41, 0, 0.29)", "conduction_bottom_at": "zone-boundary point k = (0.5, 0, 0)", "least_direct_gap_eV": 7.5, "least_direct_gap_at": "zone-boundary point k = (0.5, 0, 0)", "band_gap_with_spin_orbit_eV": 7.39}, "ground_state": {"method": "r²SCAN", "program": "dft", "energy_above_hull_meV_per_atom": 0, "band_gap_eV": 5.42, "magnetic_order": "none"}, "notes_on_the_results": {"notes": ["At their nearest, the two edges' k-points lie 0.23 Å⁻¹ apart.", "The gap with spin–orbit coupling is HSE06's, less the 0.07 eV that the coupling takes from the gap in r²SCAN on this structure."], "on_the_method": {"known_error": "In our tests on 19 crystals other than halides to which it gave over 6 eV, HSE06 missed the measured gap, mostly an edge of absorption, by 0.65 eV on average, and was usually too narrow."}}, "run_times": {"this_property": ["HSE06 single point with band energies (60 atoms, 12 k-points, bands at 7 k-points): 47 s on 16 vCPUs (AMD EPYC).", "r²SCAN+SOC single point with band energies (60 atoms, 20 k-points, with a search for the band edges over many further k-points): 51 s on 16 vCPUs (AMD EPYC).", "Together these used 26 vCPU-minutes.", "Of these, the runs added for a study of the band edges with spin–orbit coupling (methods run: r²SCAN+SOC) used 14 vCPU-minutes.", "A calculation may also rest on runs that weren't added for it."]}}